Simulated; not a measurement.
{"property": "core-level binding energies and their shifts (XPS)", "surface": "bare Cu(111)", "species": "NO (nitric oxide), adsorbed whole. Its N is bonded to 3 Cu of the surface, in a hollow with no atom of the next layer beneath it.", "structure_from": "r²SCAN+rVV10 in our DFT code relaxed it, after a search with a learned potential. It's the lowest structure found in which the adsorbate stays whole, and its reactions, which may lead lower, weren't searched for. In that functional it lies at -1.29 eV from the clean slab and the free adsorbate.", "series": ["Core levels after adsorption of light diatomic gases on bare Cu(111), changing the molecule", "Core levels after adsorption of NO on the close-packed faces of bare metals, changing the metal", "Core levels after adsorption of NO on the metals, nitrides and oxides that meet in selective deposition, changing the surface"], "slab": "The slab was cut from the bulk crystal, with 4 atomic layers. The lowest 2 are held at the bulk's places. Here its cell has 64 Cu, N and O in all, on 0.88 nm², which makes 1.14 of the added species per nm².", "definition": "A binding energy is the energy that takes one electron out of that atom's core shell, with the other electrons relaxed and the nuclei held, as in the main line of an X-ray photoelectron spectrum (XPS). It counts from the Fermi level. For a shift from a gas, the clean face's work function is added. A shift is this line less the other, so that a positive one is a higher binding energy. Its initial-state part is the change in the depth of the shell's Kohn–Sham level without a hole, and its final-state part is the rest, which is negative where the hole is better screened. Satellites, multiplets and vibrations are left out.", "method": "Plane-wave PAW DFT in VASP 6.6.1, in r²SCAN, RPBE and PBEsol, all on that one structure, with a cutoff of 450 eV, real-space projectors, Gaussian smearing of 0.15 eV, a shifted 4×4 mesh, and the Coulomb kernel cut off across the vacuum. The PAW files are Cu, N_GW and O. Each energy is the difference of two self-consistent total energies, with and without the hole (ΔSCF). The hole is spherical and has no spin, and the rest of the core is frozen. The runs are spin-polarised, with a free moment. The electron goes to the Fermi level. Our own classical correction, for a charge and its mirror image with the calculated dipole, takes out the repulsion of the hole's periodic images. Charges are Bader's, from critic2, and count the hole's own. They're only a rough guide to a shift, since a hole makes its atom's basin swell, and the border between two atoms of one element moves easily. So a species' gain of Bader electrons overstates what the hole draws from the slab, most of all where its atom is bonded to the surface. A bond here is a distance within about 0.4 Å of the sum of two covalent radii.", "scale": "The calculation gives only differences, so each functional is made to match one measured line of each element, which no shift depends on: N 1s at 405.52 eV in NH3 gas (as given by Jana and Herbert, 2023); O 1s at 539.9 eV in H2O gas (as given by Ozaki et al., 2016); Cu 2p3/2 at 932.7 eV from the Fermi level in copper (as given by the X-Ray Data Booklet).", "known_errors": "Our lab check was on faces of metals, clean and with atoms or small molecules. r²SCAN missed 19 measured shifts of the substrate's own top atoms by 0.07 eV on average, or 20% of their mean size (RPBE by 0.06 eV and PBEsol by 0.06 eV), and by 0.1 at most, and had the right sign in 15 of the 15 of 0.2 eV or more. It missed 34 binding energies by 0.20 eV on average, or 0.05% (RPBE by 0.26 eV and PBEsol by 0.27 eV), and by 0.7 at most. In a change of those from one species or surface to another it missed by 0.29 eV, or 23% of the changes' mean size. That met our own marks. On the molecules by which we chose the PAW files, r²SCAN's shifts differed on average from those of all-electron PySCF, whose whole core relaxes, by 0.04 eV for N (1%; 8 molecules; 0.02 eV in the final-state part alone), 0.03 eV for O (2%; 8 molecules; 0.05 eV in the final-state part alone) and 0.09 eV for Cu (16%; 3 molecules; 0.10 eV in the final-state part alone). In tests on Al, Cu or Ru, a line moved by 0.02 eV on average and 0.07 at most with the holes twice as far apart, at the same coverage (6 holes, in PBEsol); by 0.01 eV on average and 0.02 at most with a finer k-mesh (6 holes, in PBEsol); by 0.04 eV on average and 0.14 at most with a cutoff of 600 eV and exact projectors (6 holes, in r²SCAN). At the top of a tall species the holes' distance moved one by 0.11 eV. No thicker slab of a metal was tested. No shift of a surface species from a free molecule was checked against measurements, and such a one also has the error of the face's vacuum level. The lines are for this coverage, and include the field of the species in the other cells. In three PBEsol tests outside metals, a quarter of the coverage moved a line by 0.14 to 0.37 eV, or 14 to 27% of the species' change to the vacuum level. A line also depends on its structure: bonds 0.02 Å shorter moved one molecule's Hf 4f by 0.22 eV.", "substrate": {"about": "Its own lines are of a hole in a supercell of 64 atoms of the bulk crystal, at the slab's calculated lattice. The scales' crystals have lattices of their own, so even a pure metal's line can differ a little from the one that sets its scale.", "binding_energy_eV": {"Cu 2p3/2": {"r²SCAN": 932.8, "RPBE": 932.81, "PBEsol": 932.81}}, "clean_face's_work_function_eV": {"r²SCAN": 4.85, "RPBE": 4.61, "PBEsol": 4.92}, "work_function_with_the_species_in_r²SCAN_eV": 5.08}, "lines": [{"line": "N 1s", "atom": "N1", "which_is": "N in NO, bonded to O, and to 3 Cu of the surface", "atoms_like_it_with_itself": 1, "bond_lengths_ang": {"O": [1.2], "surface Cu": [1.97, 1.97, 1.98]}, "height_over_the_clean_face's_outermost_heavy_atom_ang": 1.4, "binding_energy_eV": {"r²SCAN": 399.27, "RPBE": 399.27, "PBEsol": 399.55}, "shifts": [{"from": "free NH3's N bonded to 3 H", "eV": {"r²SCAN": -1.4, "RPBE": -1.64, "PBEsol": -1.05}, "initial-state_part_in_r²SCAN_eV": 4.8, "final-state_part_in_r²SCAN_eV": -6.2}], "in_r²SCAN": {"bader_charge_without_and_with_the_hole_e": [-0.14, -0.52], "species'_gain_of_bader_electrons_with_the_hole": 1.15, "correction_for_the_hole's_images_already_included_eV": 0.0}}, {"line": "O 1s", "atom": "O2", "which_is": "O in NO, bonded to N", "atoms_like_it_with_itself": 1, "bond_lengths_ang": {"N": [1.2]}, "height_over_the_clean_face's_outermost_heavy_atom_ang": 2.6, "binding_energy_eV": {"r²SCAN": 530.51, "RPBE": 530.61, "PBEsol": 530.74}, "shifts": [{"from": "free H2O's O bonded to 2 H", "eV": {"r²SCAN": -4.54, "RPBE": -4.68, "PBEsol": -4.24}, "initial-state_part_in_r²SCAN_eV": 2.21, "final-state_part_in_r²SCAN_eV": -6.75}], "in_r²SCAN": {"bader_charge_without_and_with_the_hole_e": [-0.42, -0.46], "species'_gain_of_bader_electrons_with_the_hole": 1.08, "correction_for_the_hole's_images_already_included_eV": 0.0}}, {"line": "Cu 2p3/2", "atom": "Cu3", "which_is": "surface Cu bonded to 9 Cu, and to N of the species", "atoms_like_it_with_itself": 3, "bond_lengths_ang": {"Cu": "2.49 to 2.61", "species N": [1.97]}, "height_over_the_clean_face's_outermost_heavy_atom_ang": 0.1, "binding_energy_eV": {"r²SCAN": 932.8, "RPBE": 932.8, "PBEsol": 932.81}, "shifts": [{"from": "the substrate's own line", "eV": {"r²SCAN": -0.01, "RPBE": -0.01, "PBEsol": 0.0}, "initial-state_part_in_r²SCAN_eV": 0.17, "final-state_part_in_r²SCAN_eV": -0.18}], "in_r²SCAN": {"bader_charge_without_and_with_the_hole_e": [0.15, 0.61], "correction_for_the_hole's_images_already_included_eV": 0.0}}], "agreement_of_the_functionals": {"shifts_whose_sign_they_agree_on": 2, "shifts_whose_sign_they_disagree_on": 0, "other_shifts_within_0.1_eV_of_zero_in_one_or_more": 1, "their_mean_span": "0.35 eV, or 17% of the shifts' mean size"}, "clean_face's_top_atoms'_binding_energies_in_r²SCAN_eV": ["Cu bonded to 9 Cu, 0.0 Å deep: 932.48", "Cu bonded to 12 Cu, 2.0 Å deep: 932.77"], "structure": {"about": "In Å, with z along the outward normal. The atoms with lines are numbered, and the rest of the species and the slab's nearest atoms follow.", "cell_ang": [[10.07, 0.0, 0.0], [-5.035, 8.721, 0.0], [0.0, 0.0, 19.0]], "atoms": ["N1 0.00 0.00 0.00", "O2 -0.01 0.00 1.20", "Cu3 -0.02 -1.49 -1.29", "Cu 1.28 0.76 -1.29", "Cu -1.31 0.75 -1.29", "Cu -1.28 -3.64 -1.36", "Cu 1.25 -3.64 -1.36", "Cu -0.01 -2.89 -3.37", "Cu -2.56 -1.46 -1.38", "Cu -1.25 -0.72 -3.38", "Cu 2.53 -1.46 -1.38", "Cu 1.25 -0.72 -3.38", "Cu -0.01 2.95 -1.38", "Cu -2.52 -2.91 -3.39", "Cu 2.51 -2.91 -3.40"]}, "run_times": ["the ground state of a slab in VASP, in PBEsol and then RPBE and then r²SCAN (66 atoms): 4,272 s on 16 vCPUs (AMD EPYC).", "a core hole of a slab in VASP, in PBEsol and then RPBE and then r²SCAN, 3 runs (66 atoms): 3,869 to 6,390 s each on 16 vCPUs (AMD EPYC)."]}